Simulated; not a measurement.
{"formula": "InAsSe3", "space_group": "Cmc2_1", "property": "electronic permittivity and Born charges", "method": {"name": "HSE06 perturbation theory, with the ions held, on the structure from r²SCAN+rVV10", "program": "dft", "known_error": "In our tests of HSE06 on 19 crystals without moments, the electronic permittivity was typically 2% from the measured one, and at worst 35% too low."}, "notes": ["Those differ slightly, which adds to the error of any difference between the runs, and can by itself fail a check.", "The structure's stability wasn't tested in HSE06."], "caution": "Some of these results are doubtful; see the notes after them.", "values": {"electronic_permittivity": null, "refractive_index": null, "principal_refractive_indices": null, "birefringence": null, "reflectance_below_the_gap": null, "electronic_polarisability_Å3_per_formula_unit": null, "electronic_permittivity_tensor": null, "born_charges_e": null}, "structure": {"cell": {"a": 3.855, "b": 19.414, "c": 6.598}, "sites": [["In", "4a", 0, 0.162, 0], ["As", "4a", 0, 0.3522, 0.0001], ["Se", "4a", 0, 0.0791, 0.3424], ["Se", "4a", 0, 0.2502, 0.6535], ["Se", "4a", 0, 0.4164, 0.3236]], "relaxed_in": "r²SCAN+rVV10", "starting_structure": "a calculated one from the Alexandria database"}, "ground_state": {"method": "r²SCAN+rVV10", "program": "dft", "energy_above_hull_meV_per_atom": 4, "magnetic_order": "none"}, "notes_on_the_results": {"notes": ["The field's first k-mesh was too coarse, so HSE06's response is from a finer one.", "The numbers that follow are only as calculated, and are too unsure to count as results. The response to a field didn't converge with the k-points of our usual mesh, nor with those of a finer one.", "Electronic permittivity ε∞, with the ions held: 13.90 along a, 8.21 along b and 11.19 along c, with a mean of 11.10. Well below the gap and above the vibrations, the mean gives a refractive index of 3.332, and the birefringence is 0.862. Light that passes straight through the layers has indices of 3.346 and 3.728, which differ by 0.382.", "Born charges in e, as means over directions: In +3.66 (principal values +2.02, +4.24 and +4.72), As +3.85 (principal values +1.60, +3.68 and +6.26), Se1 −2.39 (principal values −4.64, −2.11 and −0.41), Se2 −3.03 (principal values −3.98, −2.87 and −2.23), Se3 −2.09 (principal values −3.51, −1.88 and −0.89).", "Where the gap without exact exchange is narrow or closed, as it is here, HSE06's electronic permittivity can be far off.", "The remaining notes are on the crystal's structure and ground state.", "In a separate calculation of its elastic constants at 0 K, a strain lowered the structure's energy, so it came out mechanically unstable. These values are for it undistorted.", "The crystal's relaxation moved far from the starting structure.", "At its size, the gap in r²SCAN+rVV10 is typically 20 to 40% too narrow, by our tests, and can be under half the real one."]}, "run_times": {"this_property": ["HSE06 single point (10 atoms, 36 k-points): 69 s on 16 vCPUs (AMD EPYC).", "HSE06 DFPT permittivity and Born charges with their ground state, 2 runs (10 atoms): 13 min (36 k-points) and 42 min (120 k-points) on 32 vCPUs (AMD EPYC).", "r²SCAN DFPT permittivity and Born charges with their ground state, 2 runs (10 atoms): 97 s (36 k-points) and 4.2 min (120 k-points) on 16 vCPUs (AMD EPYC).", "r²SCAN DFPT permittivity and Born charges with their ground state (10 atoms, 135 k-points, 288-point k-mesh for the density and further k-points of its own for the field's response): 4.1 min on 4 vCPUs (AMD EPYC 9R45).", "Together these used 31 vCPU-hours."]}}